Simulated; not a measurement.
{"material": "amorphous SiO₂/largely crystalline HfO₂ with an oxide layer of 50% Ca and 50% Ga", "family": "dipole layers between amorphous silica and largely crystalline hafnia", "design": {"dopant": "Ca", "codopant": "Ga", "share": 50}, "added_cations_1e14_per_cm2": {"Ca": 3.63, "Ga": 3.63}, "method": "Learned potentials made this structure. NEP89 quenched the two films, and PET-MAD relaxed them, and then, with every mass set to 25 u, melted the middle of the stack at 5000 K, held it at 3200 K for 4.5 ps, cooled it to 1400 K in 9 ps and then to 100 K, and relaxed it. r²SCAN at 500 eV (PAW, Γ point, dipole correction) then relaxed it for up to 12 steps, towards 0.12 eV/Å. Atoms tagged 0 stayed where the potentials put them, and those tagged 2 moved as one body. The undoped stacks' and crystalline oxides' values were calculated beforehand in the DFT code, with the same PAW files. A threshold shift is the vacuum step of a blank, which is the same stack with a layer of HfO₂, less this stack's.", "check_against_measurements": "This method missed its check: for six elements, differences between mean shifts were 0.32 V off, where 0.25 was allowed and predicting no change gives 0.44. That supports a large change's direction, and not its size. The other quantities are unchecked. No measured shift was compared for Ca. No measured shift was compared for Ga.", "limits": "There is no silicon channel, gate metal or fixed charge, and the layer was put at the interface by hand. The potentials have no explicit long-range electrostatics. PET-MAD's energies favour large dipoles more than r²SCAN's do, so it probably exaggerates differences between layers. The slab's free faces can set its gap. The melt's height is fixed by an assumed volume for each oxide, which the added thickness mostly repeats.", "note": "This is one small glass. Its step scatters from glass to glass by 0.6 to 1.2 V, depending on the layer, so only the mean of many is a prediction. A state's shares are as the DFT code divides it among the atoms, and another division would give other shares.", "zero_of_the_shifts": "The blank only adds HfO₂ to HfO₂, which should shift nothing, yet its vacuum step lies 0.26 ± 0.05 V from that of the stack with no layer, for an unknown cause. So the zero of these shifts is unsure by about that much, and those from the blank were mostly more negative than the measured ones.", "threshold_shift_of_all_cells_V": {"mean": -0.454, "standard_error": 0.081, "cells": 127, "mean_from_the_stack_with_no_layer": -0.193}, "r2SCAN": {"vacuum_step_hafnia_less_silica_eV": -1.15, "slab_gap_eV": 3.63, "highest_filled_state_shares": {"O": 0.94, "Si": 0.06, "Hf": 0.0, "Ga": 0.0, "Ca": 0.01}, "lowest_empty_state_shares": {"O": 0.4, "Si": 0.0, "Hf": 0.6, "Ga": 0.0, "Ca": 0.0}, "threshold_shift_V": -0.458, "largest_force_left_eV_per_angstrom": 0.086, "dopants": {"Ca": {"effective_coordination_number": 5.89, "oxygen_bond_angstrom": 2.398, "share_of_its_oxygens_on_Si": 0.59, "share_of_its_oxygens_on_Hf": 0.5}, "Ga": {"effective_coordination_number": 3.74, "oxygen_bond_angstrom": 1.844, "share_of_its_oxygens_on_Si": 0.25, "share_of_its_oxygens_on_Hf": 0.67}}, "Si_O_Si_bridges": 41, "oxygens_on_one_Si": 14, "O_O_bonds": 0}, "structure_from_the_learned_potentials": {"cell_angstrom": [10.5, 10.5, 29.0], "elements": "O O O Si O Si O Si O O O Si Si O Si O Si O O Si O O O Si Si O O O Si Si O Si O Si O Si O Si O Si O O Si O Si O O O O Si O O O O O O O O O O Si O Si O Si O O O O O Si O Hf Hf O Hf O O O O O O Hf O Hf Hf O Hf O Hf O O O O O Hf Hf Hf O O Hf O Hf O O O O Hf Hf O O O Hf O O O Hf O O Hf O O O Hf O O O O O O Hf O Hf O O O Hf O O Hf O O Hf O O Ga O O Ca O O O O Ga O Ca Ga Ca O Ga O Ca", "tags": "111010011010001111101001000000111001010101100100101101010011110010001110222112122122121111221112111212121121212122121122212221212111212212121221111111111111111111", "positions_angstrom": [[2.777, 5.635, 10.143], [5.379, 9.736, 12.48], [4.575, 0.713, 10.07], [3.048, 6.274, 8.699], [5.697, 5.516, 9.77], [3.704, 4.766, 6.234], [3.866, 1.414, 7.744], [5.641, 8.176, 12.282], [1.174, 7.558, 11.729], [5.513, 8.206, 5.619], [5.748, 3.379, 11.121], [8.765, 9.824, 6.552], [5.03, 0.634, 8.561], [2.208, 0.648, 5.795], [4.523, 6.65, 14.701], [5.946, 7.894, 10.665], [5.602, 7.077, 9.288], [9.154, 6.79, 12.126], [8.349, 1.578, 10.128], [8.962, 6.721, 6.743], [7.07, 7.906, 13.091], [8.94, 5.704, 8.023], [10.147, 10.12, 5.707], [1.971, 5.066, 14.034], [7.987, 1.631, 8.538], [7.657, 6.452, 5.772], [0.04, 3.918, 9.18], [5.44, 9.821, 7.67], [5.764, 9.775, 6.063], [8.961, 4.293, 8.819], [4.634, 7.172, 13.112], [0.201, 6.459, 12.335], [2.094, 2.921, 7.99], [3.611, 1.467, 6.144], [2.461, 5.691, 5.631], [7.878, 6.459, 13.04], [8.666, 0.412, 7.742], [1.233, 2.126, 13.754], [1.766, 6.825, 7.878], [0.774, 10.128, 9.369], [6.324, 6.992, 7.817], [8.087, 4.459, 10.155], [1.991, 4.685, 11.183], [6.371, 1.542, 8.611], [6.106, 6.777, 6.211], [0.385, 9.973, 12.504], [8.414, 3.063, 7.889], [5.112, 5.533, 5.808], [1.969, 9.583, 10.339], [1.471, 6.856, 6.269], [7.022, 3.22, 15.276], [9.886, 9.724, 10.029], [4.819, 0.511, 5.467], [2.807, 4.768, 12.598], [8.879, 8.308, 7.148], [6.84, 5.448, 12.22], [3.632, 4.993, 7.854], [3.628, 3.132, 5.821], [0.714, 6.057, 13.828], [2.092, 3.197, 10.573], [1.573, 9.12, 11.877], [9.433, 4.562, 19.414], [1.202, 9.896, 6.214], [1.726, 8.403, 5.734], [6.638, 4.672, 10.797], [1.096, 9.805, 7.818], [4.09, 7.516, 8.897], [7.354, 10.024, 5.735], [8.14, 0.127, 12.601], [0.486, 5.124, 11.451], [1.165, 2.774, 9.207], [10.402, 6.494, 6.001], [4.072, 9.395, 23.099], [9.329, 9.39, 23.111], [5.218, 0.642, 23.533], [2.33, 0.62, 16.465], [3.701, 0.627, 19.509], [0.292, 2.39, 21.714], [5.629, 5.486, 14.913], [5.544, 5.894, 21.714], [5.215, 4.145, 23.528], [5.251, 9.146, 18.452], [4.068, 5.892, 23.098], [8.074, 2.39, 21.528], [9.676, 0.695, 11.519], [1.41, 0.642, 21.996], [6.653, 7.419, 19.966], [2.701, 2.325, 19.334], [4.698, 7.825, 15.769], [7.98, 5.94, 19.081], [0.295, 9.392, 21.716], [8.07, 5.894, 21.527], [0.886, 1.159, 19.74], [6.625, 0.569, 19.928], [7.144, 10.474, 15.341], [1.404, 7.641, 21.992], [6.324, 2.366, 19.09], [3.367, 9.15, 19.327], [8.374, 5.729, 16.999], [2.778, 0.647, 23.471], [0.106, 8.887, 18.684], [10.472, 7.637, 23.526], [3.883, 0.312, 13.431], [5.214, 7.643, 23.529], [5.408, 1.727, 13.542], [5.568, 1.946, 17.397], [8.033, 0.643, 23.489], [4.83, 5.611, 19.583], [4.069, 2.392, 23.1], [3.72, 7.087, 18.999], [2.817, 5.889, 21.509], [9.287, 7.426, 19.418], [1.406, 4.14, 21.993], [2.823, 9.403, 21.511], [7.458, 8.209, 17.4], [5.55, 9.395, 21.719], [6.068, 1.524, 15.518], [1.292, 3.823, 19.867], [2.775, 4.144, 23.467], [9.326, 2.388, 23.11], [0.29, 5.889, 21.71], [1.482, 3.606, 14.503], [8.029, 7.643, 23.484], [6.66, 4.143, 22.01], [10.471, 4.139, 23.528], [0.021, 2.151, 12.705], [2.822, 2.39, 21.51], [6.667, 4.341, 19.903], [2.775, 7.644, 23.461], [0.068, 7.652, 17.187], [7.352, 9.262, 19.213], [2.015, 9.647, 17.842], [9.324, 5.888, 23.11], [1.124, 1.044, 14.991], [8.028, 4.142, 23.484], [8.078, 9.4, 21.528], [9.819, 2.627, 19.733], [10.476, 0.639, 23.531], [4.205, 3.741, 19.318], [6.664, 0.644, 22.013], [1.483, 7.971, 19.886], [5.549, 2.392, 21.72], [6.659, 7.643, 22.011], [2.298, 2.264, 17.392], [4.031, 0.466, 15.434], [7.297, 4.943, 15.684], [8.236, 2.332, 18.621], [9.154, 8.366, 14.795], [4.044, 3.141, 9.343], [0.652, 1.287, 9.636], [2.805, 9.266, 12.887], [5.947, 5.929, 17.957], [9.07, 10.093, 18.732], [8.088, 9.584, 14.094], [3.107, 5.821, 14.89], [5.104, 3.908, 13.294], [5.618, 7.7, 17.334], [6.394, 1.114, 11.428], [8.3, 5.782, 14.394], [8.932, 7.48, 16.342], [2.665, 1.801, 13.023], [0.764, 5.891, 19.067]]}, "structure_after_r2SCAN": {"cell_angstrom": [10.5, 10.5, 29.0], "elements": "O O O Si O Si O Si O O O Si Si O Si O Si O O Si O O O Si Si O O O Si Si O Si O Si O Si O Si O Si O O Si O Si O O O O Si O O O O O O O O O O Si O Si O Si O O O O O Si O Hf Hf O Hf O O O O O O Hf O Hf Hf O Hf O Hf O O O O O Hf Hf Hf O O Hf O Hf O O O O Hf Hf O O O Hf O O O Hf O O Hf O O O Hf O O O O O O Hf O Hf O O O Hf O O Hf O O Hf O O Ga O O Ca O O O O Ga O Ca Ga Ca O Ga O Ca", "tags": "111010011010001111101001000000111001010101100100101101010011110010001110222112122122121111221112111212121121212122121122212221212111212212121221111111111111111111", "positions_angstrom": [[2.76, 5.629, 10.134], [5.312, 9.741, 12.464], [4.555, 0.718, 10.062], [3.048, 6.274, 8.699], [5.691, 5.525, 9.769], [3.704, 4.766, 6.234], [3.866, 1.414, 7.744], [5.597, 8.189, 12.239], [1.14, 7.543, 11.657], [5.513, 8.206, 5.619], [5.748, 3.397, 11.133], [8.765, 9.824, 6.552], [5.03, 0.634, 8.561], [2.208, 0.648, 5.795], [4.418, 6.733, 14.607], [5.956, 7.921, 10.637], [5.603, 7.083, 9.28], [9.139, 6.826, 12.149], [8.33, 1.578, 10.126], [8.962, 6.721, 6.743], [7.0, 7.911, 13.085], [8.94, 5.704, 8.023], [10.147, 10.12, 5.707], [1.946, 5.034, 13.984], [7.987, 1.631, 8.538], [7.657, 6.452, 5.772], [0.04, 3.918, 9.18], [5.44, 9.821, 7.67], [5.764, 9.775, 6.063], [8.961, 4.293, 8.819], [4.544, 7.18, 13.001], [0.181, 6.456, 12.309], [2.085, 2.92, 7.976], [3.611, 1.467, 6.144], [2.461, 5.691, 5.631], [7.859, 6.488, 13.058], [8.666, 0.412, 7.742], [1.114, 2.11, 13.707], [1.766, 6.825, 7.878], [0.758, 10.138, 9.361], [6.324, 6.992, 7.817], [8.083, 4.463, 10.152], [1.963, 4.671, 11.16], [6.371, 1.542, 8.611], [6.106, 6.777, 6.211], [0.312, 9.926, 12.489], [8.414, 3.063, 7.889], [5.112, 5.533, 5.808], [1.943, 9.612, 10.351], [1.471, 6.856, 6.269], [6.729, 3.329, 15.178], [9.864, 9.714, 9.996], [4.819, 0.511, 5.467], [2.789, 4.733, 12.567], [8.879, 8.308, 7.148], [6.842, 5.473, 12.208], [3.632, 4.993, 7.854], [3.628, 3.132, 5.821], [0.724, 6.075, 13.797], [2.078, 3.186, 10.552], [1.524, 9.1, 11.865], [9.031, 4.727, 19.438], [1.202, 9.896, 6.214], [1.726, 8.403, 5.734], [6.637, 4.685, 10.796], [1.096, 9.805, 7.818], [4.09, 7.516, 8.897], [7.354, 10.024, 5.735], [8.059, 0.131, 12.573], [0.456, 5.105, 11.447], [1.155, 2.767, 9.192], [10.402, 6.494, 6.001], [3.637, 9.54, 23.016], [8.894, 9.535, 23.028], [4.784, 0.786, 23.45], [2.157, 0.698, 16.438], [3.35, 0.786, 19.414], [-0.142, 2.534, 21.631], [5.633, 5.706, 14.848], [5.11, 6.038, 21.631], [4.78, 4.289, 23.445], [4.892, 9.28, 18.353], [3.633, 6.036, 23.015], [7.64, 2.535, 21.445], [9.62, 0.657, 11.506], [0.975, 0.786, 21.913], [6.2, 7.545, 19.892], [2.303, 2.466, 19.253], [4.449, 7.957, 15.634], [7.583, 6.101, 19.071], [-0.139, 9.536, 21.633], [7.635, 6.038, 21.444], [0.503, 1.262, 19.692], [6.251, 0.702, 19.846], [7.028, 10.568, 15.319], [0.97, 7.785, 21.909], [5.893, 2.504, 19.036], [3.024, 9.287, 19.277], [8.12, 5.836, 17.027], [2.344, 0.791, 23.389], [-0.248, 9.091, 18.665], [10.037, 7.781, 23.443], [3.78, 0.304, 13.411], [4.78, 7.787, 23.446], [5.278, 1.744, 13.508], [5.256, 2.058, 17.308], [7.598, 0.787, 23.406], [4.443, 5.756, 19.486], [3.635, 2.536, 23.018], [3.328, 7.233, 18.934], [2.383, 6.033, 21.426], [8.809, 7.698, 19.398], [0.971, 4.284, 21.911], [2.389, 9.547, 21.428], [7.132, 8.318, 17.333], [5.115, 9.539, 21.636], [5.877, 1.566, 15.485], [0.886, 3.951, 19.757], [2.34, 4.288, 23.384], [8.892, 2.532, 23.028], [-0.145, 6.034, 21.628], [1.411, 3.588, 14.44], [7.595, 7.787, 23.401], [6.225, 4.287, 21.927], [10.037, 4.283, 23.446], [-0.108, 2.155, 12.671], [2.388, 2.534, 21.427], [6.256, 4.502, 19.829], [2.341, 7.788, 23.378], [-0.24, 7.757, 17.25], [7.034, 9.394, 19.155], [1.684, 9.764, 17.79], [8.889, 6.033, 23.027], [0.953, 1.054, 14.96], [7.594, 4.286, 23.401], [7.644, 9.544, 21.445], [9.4, 2.778, 19.651], [10.041, 0.784, 23.448], [3.836, 3.856, 19.235], [6.23, 0.788, 21.93], [1.083, 8.108, 19.83], [5.114, 2.537, 21.637], [6.225, 7.788, 21.928], [1.994, 2.367, 17.303], [3.874, 0.525, 15.406], [7.19, 5.008, 15.653], [7.814, 2.536, 18.549], [8.975, 8.4, 14.811], [4.039, 3.144, 9.346], [0.623, 1.289, 9.614], [2.732, 9.225, 12.905], [5.584, 6.075, 17.876], [8.699, 10.297, 18.647], [7.952, 9.638, 14.084], [3.1, 5.759, 14.847], [5.186, 3.977, 13.338], [5.296, 7.841, 17.248], [6.329, 1.136, 11.437], [8.287, 5.76, 14.389], [8.648, 7.585, 16.37], [2.504, 1.71, 12.952], [0.379, 6.052, 18.963]]}, "run_times": ["melt and quench of 2 cells with the learned potential PET-MAD, 64 runs (162 atoms): 1,924 to 5,153 s each on 4 vCPUs (AMD EPYC, Intel Xeon).", "r²SCAN relaxation, 127 runs (162 atoms): 104 to 951 s each on 16 vCPUs (AMD EPYC, Intel Xeon).", "HSE06 single point, 4 runs (162 atoms): 453 to 1,264 s each on 16 vCPUs (AMD EPYC, Intel Xeon)."]}